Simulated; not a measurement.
{"formula": "LaSn3S6", "space_group": "P2_1/m", "property": "relaxed structure and formation energy", "method": {"name": "r²SCAN+rVV10", "program": "dft"}, "notes": ["The values with spin–orbit coupling rest on a further run, with no atom moved. All the others leave it out.", "The hull is built from a list of measured and predicted phases of these elements, in the same method. Most of those were relaxed by a learned potential and then loosely by DFT, which in a few left the potential's cell as it was.", "The states at the Fermi level are averaged over about 0.1 eV.", "A label such as Sn1 counts that element's sites, in the structure's order.", "The formation energy is relative to double hcp La, grey Sn and orthorhombic S₈.", "Our list of phases has no other structure of this formula, so none was compared."], "structure": {"cell": {"a": 11.379, "b": 3.951, "c": 11.725, "beta": 114.98}, "sites": [["La", "2e", 0.1522, 0.25, 0.4169], ["Sn", "2e", 0.216, 0.25, 0.7701], ["Sn", "2e", 0.4737, 0.25, 0.3412], ["Sn", "2e", 0.8711, 0.25, 0.9883], ["S", "2e", 0.2397, 0.25, 0.1673], ["S", "2e", 0.4075, 0.25, 0.7073], ["S", "2e", 0.6491, 0.25, 0.5713], ["S", "2e", 0.6905, 0.25, 0.0732], ["S", "2e", 0.8801, 0.25, 0.4068], ["S", "2e", 0.9982, 0.25, 0.7707]], "relaxed_in": "r²SCAN+rVV10", "before_relaxation": {"source": "a calculated one from the Alexandria database", "space_group": "P2_1/m", "cell": {"a": 11.572, "b": 3.97, "c": 11.981, "beta": 114.71}, "sites": [["La", "2e", 0.1565, 0.25, 0.4188], ["Sn", "2e", 0.2041, 0.25, 0.7617], ["Sn", "2e", 0.4789, 0.25, 0.3428], ["Sn", "2e", 0.8684, 0.25, 0.9875], ["S", "2e", 0.247, 0.25, 0.1616], ["S", "2e", 0.3864, 0.25, 0.6874], ["S", "2e", 0.6482, 0.25, 0.5728], ["S", "2e", 0.6997, 0.25, 0.0849], ["S", "2e", 0.89, 0.25, 0.4124], ["S", "2e", 0.9896, 0.25, 0.7656]]}}, "values": {"formation_energy_eV_per_atom": -0.954, "energy_above_hull_meV_per_atom": 89, "cohesive_energy_eV_per_atom": 4.26, "band_gap_eV": 0.0, "states_at_fermi_level_per_eV_per_atom": 0.4, "unenhanced_sommerfeld_coefficient_mJ_per_K2_per_mol_of_atoms": 0.93, "density_g_per_cm3": 4.78, "volume_Å3_per_atom": 23.89, "magnetic_order": "none", "formation_energy_with_spin_orbit_eV_per_atom": -0.948, "band_gap_with_spin_orbit_eV": 0.0, "states_at_fermi_level_with_spin_orbit_per_eV_per_atom": 0.39, "dimensions_of_bonding": 3, "is_polar": false, "nearest_neighbours_Å": {"Sn–S": 2.48, "La–S": 2.91}, "neighbours": {"La": "9 S (7 at 2.91 to 3.05 and 2 at 3.42 to 3.47 Å)", "Sn1": "6 S at 2.48 to 2.74 Å [SnS₆ octahedron, uneven bonds, angles 84 to 99°]", "Sn2": "6 S (1 at 2.58, 3 at 2.59 and 2 at 2.85 Å) [SnS₆ octahedron, uneven bonds, angles 78 to 107°]", "Sn3": "5 S (2 at 2.62, 1 at 2.64 and 2 at 3.25 Å) [SnS₃ trigonal pyramid; 1 more S at 3.42 Å]", "S1 and S2": "3 Sn at 2.58 to 2.62 Å and 1 La at 3.42 to 3.47 Å", "S3": "3 Sn (1 at 2.59 and 2 at 2.85 Å) and 2 La at 2.96 Å", "S4": "3 Sn (2 at 2.60 and 1 at 2.64 Å)", "S5": "2 Sn at 2.74 Å and 3 La (2 at 2.99 and 1 at 3.05 Å)", "S6": "3 Sn (1 at 2.48 and 2 at 3.25 Å) and 2 La at 2.91 Å"}, "shortest_distances_of_other_pairs_Å": {"Sn–Sn": 3.45, "La–Sn": 3.89, "La–La": 3.95}, "lowest_mixture_of_other_formulas": [{"formula": "Sn2S3", "space_group": "Pnma", "share_of_atoms": 0.5, "formation_energy_eV_per_atom": -0.523, "structure_is_from": "the Materials Project"}, {"formula": "La2SnS5", "space_group": "Pbam", "share_of_atoms": 0.4, "formation_energy_eV_per_atom": -1.824, "structure_is_from": "the Materials Project"}, {"formula": "SnS", "space_group": "Pnma", "share_of_atoms": 0.1, "formation_energy_eV_per_atom": -0.522, "structure_is_from": "the Materials Project"}], "energy_above_that_mixture_meV_per_atom": 89}, "notes_on_the_results": {"notes": ["DFT reaches this structure both by itself and after a learned potential has taken the relaxation's first steps. No distortion of lower symmetry was looked for, except any that an order of spins or orbitals brings, so the crystal may be unstable against one.", "Through its 9 S, La shares faces with 2 La and 2 Sn, edges with 2 La and 5 Sn, and corners with 8 Sn. Through its 6 S, Sn1 shares a face with 1 La, edges with 2 La and 4 Sn, and corners with 2 La and 2 Sn (Sn–S–Sn 130°). Through its 6 S, Sn2 shares a face with 1 La, edges with 2 La and 4 Sn, and corners with 2 La and 4 Sn (Sn–S–Sn 126 to 130°). Through its 5 S, Sn3 shares edges with 1 La and 4 Sn, and corners with 4 La and 2 Sn (Sn–S–Sn 126°).", "No lower state came from starting with parallel spins."], "on_the_method": {"known_error": "On compounds with a large volume per atom in our tests, it missed measured formation enthalpies by 0.06 eV per atom and volumes by 1.7% on average. Its competing phases and elements may have used any of our builds. Put on one zero, their energies agreed within 0.13 meV per atom in nine of ten, but about one magnetic run in fifty ended in another state."}}, "run_times": {"relaxation_and_ground_state": ["The learned potential PET-MAD, first guess at the structure, which DFT may not use (20 atoms): 13 s on 4 vCPUs (Intel Xeon).", "r²SCAN+rVV10 single point, 6 runs (20 atoms): from 7 s (81 k-points, light settings) to 17 s (192 k-points) on 16 vCPUs (AMD EPYC), summing to 74 s.", "r²SCAN+rVV10 relaxation, 2 runs (20 atoms): 18 s (40 k-points, 8 steps) and 32 s (84 k-points, 9 steps) on 16 vCPUs (AMD EPYC).", "r²SCAN+rVV10 single point with band energies (20 atoms, 100 k-points, bands at 167 k-points): 29 s on 16 vCPUs (AMD EPYC).", "r²SCAN+rVV10 single point with density of states (20 atoms, 48 k-points, 384-point k-mesh for the density of states): 16 s on 16 vCPUs (AMD EPYC).", "r²SCAN+rVV10+SOC single point with density of states (20 atoms, 48 k-points, 384-point k-mesh for the density of states): 61 s on 16 vCPUs (AMD EPYC).", "Together these used 62 vCPU-minutes."]}}